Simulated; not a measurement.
{"formula": "Sc2Rh3Si5", "space_group": "C2/c", "property": "orbital make-up of the electronic states", "method": {"name": "r²SCAN, with Löwdin's projections of the states", "program": "our DFT code", "known_error": "In our tests on 61 crystals, our DFT code and VASP agreed within 0.05 eV on a centre and 1 point on a share nine times in ten, but another choice of orbitals often changes a share by 10 to 60% of itself, and typically moves a centre by 0.1 eV, or by 0.3 for an early metal's d and 0.7 for a metal's p."}, "notes": ["Our DFT code projects the states on free atoms' orbitals, made orthogonal by Löwdin's method, and our own script averages over energy, so counts and shares are approximate.", "A shell's centre is the mean energy of the middle 80% of its filled states, over all its element's atoms, and its marks are the means around their 10% and 90% points. Its count includes its share of the bonds, so a formally empty shell has one too.", "Energies are from the Fermi level, and states are counted down to −12 eV, or −17 for Sc 3d and Si 3p. A shell may have gaps between its marks, so its centre is a mean and needn't be a level. Weight in a distant band can pull a mark far out, and the centre too.", "Densities of states are of both spins, and are converged to about 5%, except beside narrow peaks and in dips. Those at the Fermi level are averaged over about 0.1 eV, so beside a steep edge they take in its tail.", "The rest of the states lies in shells that aren't named, such as most elements' outer s, or in no orbital, as between the atoms. Most metals' empty p shells aren't projected on, so their neighbours' counts and shares take in part of that weight.", "The d shell of Sc is wide enough to take in part of the neighbours' states, so its weight in the filled states and at the Fermi level can be too high."], "structure": {"cell": {"a": 10.795, "b": 11.608, "c": 5.526, "beta": 117.29}, "sites": [["Sc", "8f", 0.2309, 0.137, 0.2378], ["Rh", "4e", 0, 0.5016, 0.25], ["Rh", "8f", 0.0999, 0.1408, 0.6287], ["Si", "4e", 0, 0.0147, 0.25], ["Si", "4e", 0, 0.2764, 0.25], ["Si", "4e", 0, 0.7073, 0.25], ["Si", "8f", 0.1659, 0.3974, 0.1635]], "relaxed_in": "r²SCAN", "starting_structure": "a calculated one from the Open Quantum Materials Database"}, "values": {"filled_shells": {"Sc 3d": {"electrons_per_atom": 1.9, "centre_eV": -2.4, "lower_mark_eV": -6.8, "upper_mark_eV": -0.4}, "Rh 4d": {"electrons_per_atom": 8.4, "centre_eV": -3.9, "lower_mark_eV": -6.2, "upper_mark_eV": -1.8}, "Si 3p": {"electrons_per_atom": 2.8, "centre_eV": -4.41, "lower_mark_eV": -8.5, "upper_mark_eV": -1.2}}, "states_at_the_fermi_level_per_eV_per_atom": 0.34, "mean_states_per_eV_per_atom_in_ranges_from_the_fermi_level": {"−1.5 to 0 eV": 0.38, "−0.3 to 0 eV": 0.31, "0 to 0.3 eV": 0.36, "0 to 1.5 eV": 0.39}, "shares_at_the_fermi_level_percent": {"Rh 4d": 35, "Sc 3d": 30, "Si 3p": 26, "the rest": 10}, "states_at_the_fermi_level_per_eV_per_atom_of_its_element": {"Sc 3d": 0.5, "Rh 4d": 0.39, "Si 3p": 0.17}}, "ground_state": {"method": "r²SCAN", "program": "our DFT code", "energy_above_hull_meV_per_atom": 12, "magnetic_order": "none"}, "notes_on_the_results": {"notes": ["Within 1.5 eV of the Fermi level the density of states, per eV and atom and averaged over about 0.1 eV, is highest (0.56) at the upper end of that range. Within 1.5 eV of the Fermi level it is lowest (0.27) at −0.65 eV."]}, "run_times": {"this_property": ["Our DFT code, r²SCAN single point with density of states (20 atoms, 175 k-points, 1,134-point k-mesh for the density of states): 73 s on 16 vCPUs (AMD EPYC)."]}}